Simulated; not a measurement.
{"formula": "RbAl(SeO4)2", "space_group": "P-3", "property": "band gap", "method": {"name": "HSE06, without phonons or spin–orbit coupling, but for the values that name the coupling", "program": "dft", "known_error": "In our tests on crystals other than halides to which it gave 4 to 6 eV, HSE06 missed 14 measured band gaps by 0.4 eV on average, nearly always too narrow, and 28 edges of absorption by as much, either way."}, "values": {"band_gap_eV": 5.86, "gap_type": "indirect", "valence_top_at": "A", "conduction_bottom_at": "Γ", "least_direct_gap_eV": 5.99, "least_direct_gap_at": "Γ", "band_gap_with_spin_orbit_eV": 5.85}, "structure": {"cell": {"a": 4.912, "c": 8.553}, "sites": [["Rb", "1a", 0, 0, 0], ["Al", "1b", 0, 0, 0.5], ["Se", "2d", "1/3", "2/3", 0.3068], ["O", "2d", "1/3", "2/3", 0.1178], ["O", "6g", 0.0402, 0.3277, 0.3685]], "relaxed_in": "r²SCAN", "starting_structure": "a calculated one from the Alexandria database"}, "ground_state": {"method": "r²SCAN", "program": "dft", "energy_above_hull_meV_per_atom": 0, "band_gap_eV": 4.55, "magnetic_order": "none"}, "notes_on_the_results": {"notes": ["The gap with spin–orbit coupling is HSE06's, less the 0.01 eV that the coupling takes from the gap in r²SCAN on this structure."]}, "run_times": {"this_property": ["HSE06 single point with band energies (12 atoms, 36 k-points, bands at 3 k-points): 18 s on 16 vCPUs (Intel Xeon).", "r²SCAN+SOC single point with band energies (12 atoms, 75 k-points, with a search for the band edges over many further k-points): 16 s on 16 vCPUs (Intel Xeon).", "Together these used 9.1 vCPU-minutes.", "Of these, the runs added for a study of the band edges with spin–orbit coupling (methods run: r²SCAN+SOC) used 4.3 vCPU-minutes.", "A calculation may also rest on runs that weren't added for it."]}}